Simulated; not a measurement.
{"formula": "Tl2TiTe3O12", "space_group": "C2", "property": "refractive index and optical absorption", "method": {"name": "r²SCAN by independent particles, moved to HSE06's gap, without excitons, local fields, phonons or spin–orbit coupling", "program": "dft", "known_error": "In our tests on 54 crystals with direct gaps over 1.2 eV, it missed the refractive index measured below the gap by 3% on average, while Abbe numbers were about a quarter too high, and absorption near the edge was often only half the measured."}, "notes": ["If p, d or f levels of Tl and Te form a band edge, spin–orbit coupling mixes them, which can brighten a weak or forbidden transition, though not one that parity forbids.", "The onsets share the error of HSE06's gap. In our tests on 25 oxides of early transition metals to which it gave 2 to 4 eV, HSE06 missed the measured gap, mostly an edge of absorption, by 0.4 eV on average, and was usually too wide.", "The remaining notes are on the crystal's structure and ground state.", "The gap in r²SCAN is typically 20 to 30% too narrow, by our tests."], "values": {"refractive_index_at_long_wavelengths": 2.03, "electronic_permittivity": 4.13, "refractive_index_at_589_nm": 2.09, "refractive_index_at_589_nm_by_polarisation": {"at 55° from c": 2.06, "along b": 2.06, "at 20° from a": 2.14}, "birefringence_at_long_wavelengths": 0.068, "birefringence_at_589_nm": 0.081, "abbe_number": 24, "onset_of_direct_absorption_at_1_per_μm_eV": 4.19, "onset_above_band_gap_eV": 0.82, "onset_of_direct_absorption_at_10_per_μm_eV": 4.35, "direct_absorption_at_589_nm_per_μm": 0, "efficiency_of_an_ideal_solar_cell_0.5_μm_thick_by_direct_absorption_percent": 0.0}, "structure": {"cell": {"a": 12.355, "b": 7.175, "c": 7.143, "beta": 124.97}, "sites": [["Tl", "4c", 0.1359, 0, 0.3641], ["Ti", "2a", 0, 0.5023, 0], ["Te", "2b", 0, 0.5026, 0.5], ["Te", "4c", 0.25, 0.7527, 0.0001], ["O", "4c", 0.0657, 0.5029, 0.3203], ["O", "4c", 0.1271, 0.6994, 0.6762], ["O", "4c", 0.1272, 0.3061, 0.6762], ["O", "4c", 0.1272, 0.6958, 0.0657], ["O", "4c", 0.1274, 0.3098, 0.0657], ["O", "4c", 0.1762, 0.0027, 0.9306]], "relaxed_in": "r²SCAN", "starting_structure": "a calculated one from the Materials Project"}, "ground_state": {"method": "r²SCAN", "program": "dft", "energy_above_hull_meV_per_atom": 0, "magnetic_order": "none"}, "notes_on_the_results": {"notes": ["Every transition is moved up by 1.05 eV, which makes the least direct gap 3.77 eV, as in HSE06. The band gap in HSE06 is 3.37 eV, and without phonons nothing is absorbed between the two.", "The transition across r²SCAN's least direct gap, at Γ, is forbidden or nearly so: its Kane energy 2|p|²/m is under 0.01 eV. The first transition at that point whose mean Kane energy is 1 eV or more lies 2.24 eV higher.", "Direct absorption that is under 1 per μm, but can still matter in a thick piece, begins at the least direct gap of 3.77 eV.", "The polarisations' onsets lie close together: their spread, from where one reaches 1 per μm to where all do, is 0.07 eV.", "Up to 11 eV, the mean ε₂, smoothed by 0.1 eV, has peaks of 3.5 at 5.1 eV, 4.1 at 6.0 eV, 3.9 at 7.5 eV and 5.4 at 8.7 eV.", "The remaining notes are on the crystal's structure and ground state.", "The crystal's structure is within 0.1 Å of space group R-3m."]}, "run_times": {"this_property": ["HSE06 single point with band energies (18 atoms, 48 k-points, bands at 7 k-points): 1.7 min on 16 vCPUs (Intel Xeon).", "r²SCAN single point with independent-particle optics (18 atoms, 4×4×4 k-mesh, 140 bands, k·p interpolation between the k-points): 3.2 min on 4 vCPUs (Intel Xeon).", "r²SCAN single point with independent-particle optics (18 atoms, 4×4×4 k-mesh, 1 k-point for the optics, 34 empty bands): 68 s on 4 vCPUs (Intel Xeon).", "Together these used 44 vCPU-minutes."]}}